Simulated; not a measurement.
{"formula": "Zr2GeSiTe2", "space_group": "P-4m2", "property": "electron–phonon coupling and superconductivity", "method": {"name": "Harmonic phonons and their coupling to the electrons by linear response in r²SCAN, without spin–orbit coupling, and then the isotropic Eliashberg equations, with an assumed μ* of 0.13, the conventional value (arXiv:cond-mat/9604124), which we take at the phonons' root mean square energy", "program": "dft", "known_error": "In our tests on 39 superconductors it gave 0.3 to 5.5 times the measured transition temperature, and typically 1.3 times, on 20 its λ was typically 1.5 times the value inferred from experiment, and a few metals that hardly superconduct, or don't, got transitions of up to 12 K."}, "notes": ["The mesh of phonons stands for a supercell 11 Å wide. The electrons' smearing of 0.4 eV, with which the phonons were calculated, can hide a weak charge-density wave. For the sums over the Fermi surface, the phonons and their coupling were interpolated onto a much denser mesh.", "A transition temperature of zero means that none was found down to 0.1 K."], "caution": "Some of these results are doubtful; see the notes after them.", "structure": {"cell": {"a": 3.724, "c": 9.775}, "sites": [["Zr", "2g", 0, 0.5, 0.219], ["Ge", "1a", 0, 0, 0], ["Si", "1b", 0.5, 0.5, 0], ["Te", "2g", 0, 0.5, 0.647]], "relaxed_in": "r²SCAN+rVV10", "starting_structure": "a calculated one from the Open Quantum Materials Database"}, "values": {"electron_phonon_coupling_lambda": 0.19, "lambda_by_the_element_that_moves": {"Zr": 0.06, "Ge": 0.03, "Si": 0.06, "Te": 0.05}, "three_lowest_branches_share_of_lambda_percent": 16, "most_strongly_coupled_share_of_the_zone_that_gives_half_of_lambda_percent": 34, "superconducting_temperature_K": 0.0, "superconducting_temperature_at_other_mu_star_K": {"0.10": 0, "0.16": 0}, "superconducting_temperature_anisotropic_K": 0.0, "sommerfeld_coefficient_with_phonon_enhancement_mJ_per_K2_per_mol_of_formula_units": 3.6, "states_of_both_spins_at_fermi_level_per_eV_per_atom": 0.22, "plasma_energy_eV": 3.4, "root_mean_square_fermi_speed_1e6_m_per_s": 0.7, "coupling_weighted_logarithmic_mean_phonon_energy_meV": 20, "coupling_weighted_root_mean_square_phonon_energy_meV": 25, "lambda_times_mean_square_phonon_energy_meV2": 120, "phonon_energy_below_which_half_of_lambda_lies_meV": 24, "highest_phonon_energy_meV": 39}, "ground_state": {"method": "r²SCAN+rVV10", "program": "dft", "energy_above_hull_meV_per_atom": 4, "magnetic_order": "none"}, "notes_on_the_results": {"notes": ["The values aren't for the structure given, but for the one to which it relaxes again in r²SCAN without dispersion forces, where its volume is 4.1% larger and its cell's proportions change by 4%.", "With an eighth of the points on the mesh for the Fermi surface, λ comes out 3% lower. The full mesh's density of states is within 3% of the converged one. The phonons' own mesh wasn't refined. At q = (0.5, 0, 0), q = (0.5, 0, 0.5), q = (0.5, 0.5, 0) and q = (0.5, 0.5, 0.5) in the reciprocal axes of the cell that is given, where a distortion would double the primitive cell, the phonons are merely interpolated, so an instability there could be missed."]}, "run_times": {"this_property": ["r²SCAN single point (6 atoms, 72 k-points): 8 s on 4 vCPUs (Intel Xeon).", "r²SCAN relaxation (6 atoms, 294 k-points, 7 steps): 47 s on 4 vCPUs (Intel Xeon).", "r²SCAN relaxation (6 atoms, 600 k-points, 5 steps): 14 s on 16 vCPUs (Intel Xeon).", "r²SCAN DFPT electron–phonon coupling with its ground state, Boltzmann resistivity and Eliashberg equations (6 atoms, 486 k-points, 18-point q-mesh, 9,216-point fine k- and q-mesh): 12 min on 60 vCPUs (Intel Xeon).", "Together these used 12 vCPU-hours."]}}